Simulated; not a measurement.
{"formula": "Mn3Pd12In", "space_group": "P4/mmm", "property": "magnetic moments under pressure", "method": {"name": "r²SCAN, from cells of slightly less and more volume with the shape and atoms relaxed, at 0 K", "program": "dft", "known_error": "In our tests of r²SCAN on three strongly magnetic metals, the net moment's fall with pressure was within 12% of the measured one in two of them, but three times too small in YFe₂, and in 29 crystals whose d ln m/d ln V was 1 or more, another meta-GGA found no magnetic order in half, and typically differed by a factor of two in the rest."}, "notes": ["The remaining notes are on the crystal's structure and ground state.", "r²SCAN can give a metal moments that are too large, or that the real one lacks, and can choose the wrong order."], "caution": "The crystal's structure or ground state is in some doubt; see the notes after the results.", "values": {"log_moment_slope_with_log_volume": 0.29, "hydrostatic_bulk_modulus_GPa": 161}, "structure": {"cell": {"a": 3.923, "c": 15.729}, "sites": [["Mn", "1a", 0, 0, 0], ["Mn", "2g", 0, 0, 0.2469], ["Pd", "1c", 0.5, 0.5, 0], ["Pd", "1d", 0.5, 0.5, 0.5], ["Pd", "2h", 0.5, 0.5, 0.2458], ["Pd", "4i", 0, 0.5, 0.123], ["Pd", "4i", 0, 0.5, 0.3693], ["In", "1b", 0, 0, 0.5]], "relaxed_in": "r²SCAN", "starting_structure": "a calculated one from the Alexandria database"}, "ground_state": {"method": "r²SCAN", "program": "dft", "energy_above_hull_meV_per_atom": 12, "magnetic_order": "ferromagnetic", "kind_of_order_is_decided_in_this_method": false}, "notes_on_the_results": {"notes": ["With 2% less and more volume (steps of 0.02 in ln V), and the shape and atoms relaxed, in the same magnetic order, the pressure changes by +3.39 and −3.05 GPa, which is a bulk modulus of 161 GPa. Each 1% of volume changes a by 0.33% and c by 0.35%.", "The integral of the spin density's size, which is 0.99 μB per atom, changes by −0.60% when squeezed and by +0.56% when stretched, so d ln m/d ln V is 0.29. The net moment changes by −0.103 and +0.096 μB per formula unit.", "The remaining notes are on the crystal's structure and ground state.", "The magnetic order is undecided, since the lowest states are too close to rank with confidence."]}, "run_times": {"this_property": ["r²SCAN relaxation in a fixed cell, 7 runs (16 atoms, 392 k-points, spin-polarised): from 40 s to 72 s (both of those: 3 steps) on 16 vCPUs, summing to 6.8 min."]}}